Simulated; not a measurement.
{"formula": "Ta2Rh3", "space_group": "Fdd2", "property": "electric field gradients and quadrupole couplings", "method": {"name": "r²SCAN", "program": "dft", "known_error": "In our tests on 74 crystals, 83 quadrupole couplings of various elements lay typically 10% from the measured ones, and within 25% four times in five, though small ones can be far off."}, "notes": ["The gradients are for atoms at rest. Vzz is the tensor's principal value of largest size. A coupling is the size of eQVzz/h, for the isotope's tabulated quadrupole moment Q (Stone, IAEA, INDC(NDS)-0833, 2021). A site's number counts its element's sites in the structure's order.", "Spin–orbit coupling is left out, which can move the gradients at and beside Ta. In our tests it moved some heavy elements' by next to nothing, and Bi's in Bi₂Se₃ by over half."], "caution": "Some of these results are doubtful; see the notes after them.", "values": {"sites": {"Ta": {"Vzz_1e21_V_per_m2": 8.95, "asymmetry": 0.29, "Vzz_axis": "at 87° to its shortest bond (to Rh)", "isotope": "181Ta", "quadrupole_coupling_size_MHz": 686, "highest_NQR_line_MHz": 146}, "Rh1": {"Vzz_1e21_V_per_m2": 5.24, "asymmetry": 0.82}, "Rh2": {"Vzz_1e21_V_per_m2": -4.35, "asymmetry": 0.57}}}, "structure": {"cell": {"a": 9.436, "b": 13.169, "c": 4.959}, "sites": [["Ta", "16b", 0.0409, 0.1955, 0], ["Rh", "8a", 0, 0, 0.0642], ["Rh", "16b", 0.0559, 0.1017, 0.5394]], "relaxed_in": "r²SCAN", "starting_structure": "a calculated one from the Alexandria database"}, "ground_state": {"method": "r²SCAN", "program": "dft", "energy_above_hull_meV_per_atom": 73, "magnetic_order": "none"}, "notes_on_the_results": {"notes": ["By Löwdin's projections, Ta's d orbitals hold 3.89 electrons, and dxy + dx²−y² − (dxz + dyz)/2 − dz² is +0.03, with z along the axis of Vzz. These counts move charge from anions to cations, so they compare only between sites with like neighbours, and to about 0.03 electron. A positive imbalance makes Vzz more positive, but uneven p orbitals, which aren't counted, often outweigh it.", "At Rh1 and Rh2, a coarser mesh of k-points may change the gradient by up to a quarter, or by 0.04 × 10²¹ V/m² where it is small.", "Where the asymmetry is near 1, Vzz's sign and axis say little."]}, "run_times": {"this_property": ["r²SCAN single point with electric field gradients, 2 runs (10 atoms): 37 s (2,916 k-points) and 42 s (1,280 k-points) on 16 vCPUs.", "r²SCAN single point (10 atoms, 648 k-points): 1.7 min on 4 vCPUs (Intel Xeon).", "Together these used 28 vCPU-minutes."]}}